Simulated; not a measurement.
{"formula": "LiPrGe2", "space_group": "Pnma", "property": "electric field gradients and quadrupole couplings", "method": {"name": "r²SCAN", "program": "our DFT code", "known_error": "In our tests on 74 crystals, 83 quadrupole couplings of various elements lay typically 10% from the measured ones, and within 25% four times in five, though small ones can be far off."}, "notes": ["The gradients are for atoms at rest. Vzz is the tensor's principal value of largest size. A coupling is the size of eQVzz/h, for the isotope's tabulated quadrupole moment Q (Stone, IAEA, INDC(NDS)-0833, 2021). A site's number counts its element's sites in the structure's order.", "In our tests on five metals of lanthanides with 4f in the core, each relaxed in both codes, our DFT code's and VASP's gradients at atoms other than the lanthanide and Pt differed by up to a quarter, and small ones and their asymmetries by more.", "Any hyperfine field from the 4f moments of Pr is left out.", "The remaining notes are on the crystal's structure and ground state.", "Pr is calculated as trivalent, with its 4f electrons held in the core, so their moment and levels are left out. Its PAW file is pslibrary's, regenerated with an added f projector that was set by agreement with VASP."], "caution": "Some of these results are doubtful; see the notes after them.", "structure": {"cell": {"a": 7.866, "b": 3.965, "c": 10.774}, "sites": [["Li", "4c", 0.0081, 0.25, 0.1107], ["Pr", "4c", 0.3611, 0.25, 0.8651], ["Ge", "4c", 0.2795, 0.25, 0.5687], ["Ge", "4c", 0.342, 0.25, 0.1822]], "relaxed_in": "r²SCAN", "starting_structure": "a measured one from the Crystallography Open Database"}, "values": {"sites": {"Li": {"Vzz_1e21_V_per_m2": -0.03}, "Pr": {"Vzz_1e21_V_per_m2": null}, "Ge1": {"Vzz_1e21_V_per_m2": -8.64, "asymmetry": 0.38, "isotope": "73Ge", "quadrupole_coupling_size_MHz": 41.0, "highest_NQR_line_MHz": 6.75}, "Ge2": {"Vzz_1e21_V_per_m2": -8.73, "asymmetry": 0.53, "isotope": "73Ge", "quadrupole_coupling_size_MHz": 41.4, "highest_NQR_line_MHz": 6.73}}}, "ground_state": {"method": "r²SCAN", "program": "our DFT code", "energy_above_hull_meV_per_atom": 0, "magnetic_order_without_4f_moments": "none"}, "notes_on_the_results": {"notes": ["In 10²¹ V/m², Vzz comes out as +9.48 (asymmetry 0.91) at Pr. That isn't given as a value, since the 4f electrons are frozen as a round shell, which leaves out their own gradient.", "At Ge1 and Ge2, a coarser mesh of k-points may change the gradient by up to a quarter, or by 0.04 × 10²¹ V/m² where it is small.", "At Li the asymmetry comes out as 0.22, with Vzz towards a neighbouring Ge, and 7Li's coupling and highest NQR line as 0.029 and 0.015 MHz. Only Vzz is given as a value, and it shows only that the gradient is near zero, since in a metal so small a one may be mostly the k-mesh's noise.", "Where the asymmetry is near 1, Vzz's sign and axis say little.", "The remaining notes are on the crystal's structure and ground state.", "Learned potentials relaxed some other structures of this formula and put them higher, and DFT didn't calculate them, so one may still be lower."]}, "run_times": {"this_property": ["Our DFT code, r²SCAN single point with electric field gradients, 2 runs (16 atoms): 11 s (270 k-points) and 21 s (560 k-points) on 16 vCPUs (AMD EPYC)."]}}